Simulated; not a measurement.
{"formula": "Ca2LaNbO6", "space_group": "Pc", "property": "point defect", "of": {"defect": "La vacancy"}, "method": {"name": "r²SCAN supercell at one k-point, searched from several starting structures in PBEsol, corrected for its size, and set against HSE06's band edges", "program": "VASP 6.6.1, with our DFT code for the band edges and the permittivity, and pydefect 0.10.1 for the correction"}, "notes": ["Charges from +3 to −3 were calculated, in a supercell of 80 atoms whose images lie 11.3 Å apart. There, at one mean-value k-point, away from Γ, VASP relaxed 58 defect structures with PBEsol, and then, with r²SCAN, the best at each charge that the defect held. A relaxation stops, often at its first step in the second functional, once it is predicted to gain under 4 meV more in the first or 8 meV in the second, and that gain is counted. One that runs out of steps may have up to 50 meV left. The size correction (after Kumagai and Oba) uses a static permittivity of 25 to 46 by axis.", "The remaining notes are on the crystal's structure and ground state.", "In a wide-gap oxide of Ti, V, Nb, Ta, Mo or W, the gap in r²SCAN is typically 0 to 15% below the measured edge of absorption, by our tests."], "caution": "Some of these results are doubtful; see the notes after them.", "structure": {"cell": {"a": 5.658, "b": 5.903, "c": 9.924, "beta": 124.66}, "sites": [["Ca", "2a", 0, 0.1942, 0], ["Ca", "2a", 0.2284, 0.2478, 0.7461], ["La", "2a", 0.461, 0.3036, 0.4913], ["Nb", "2a", 0.7265, 0.2474, 0.2437], ["O", "2a", 0.0674, 0.0676, 0.2998], ["O", "2a", 0.3893, 0.4273, 0.1934], ["O", "2a", 0.4823, 0.0314, 0.6762], ["O", "2a", 0.617, 0.2978, 0.0165], ["O", "2a", 0.8454, 0.1949, 0.4751], ["O", "2a", 0.9694, 0.4706, 0.8139]], "relaxed_in": "r²SCAN", "starting_structure": "a guess, made by putting other elements into another crystal's structure, and relaxing or resizing it with learned potentials"}, "values": {"host_band_gap_eV": 5.1, "stable_charges": null, "transition_levels": [{"charges": "+2/+1", "above_valence_band_eV": 0.98, "below_conduction_band_eV": 4.12}, {"charges": "+1/0", "above_valence_band_eV": 1.4, "below_conduction_band_eV": 3.7}, {"charges": "0/-1", "above_valence_band_eV": null, "below_conduction_band_eV": null}, {"charges": "-1/-3", "above_valence_band_eV": null, "below_conduction_band_eV": null}], "formation_energy_with_fermi_level_at_valence_band_top_eV": {"+3": 1.47, "+2": null, "+1": 2.38, "0": 3.77, "-1": null, "-3": 8.52}, "formation_energy_with_fermi_level_in_mid_gap_eV": 0.87, "growth_for_these_energies": {"favours_the_defect": "most", "chemical_potentials_from_elements_at_0_K_eV": {"La": -7.7}, "in_equilibrium_with": ["O₂ gas at 1000 K and 1 bar", "solid Ca₄Nb₂O₉ from the Materials Project"]}, "opposite_growth": {"chemical_potentials_from_elements_at_0_K_eV": {"La": -2.53}, "in_equilibrium_with": ["solid CaO from the Materials Project", "solid La₃NbO₇ from the Materials Project", "solid CaNb₂O₄ from the Materials Project"], "adds_to_formation_energy_eV": 5.17}, "unpaired_electrons": {"+2": 1, "+1": 0, "0": 1, "-1": 0, "-3": 0}}, "ground_state": {"method": "r²SCAN", "program": "our DFT code", "energy_above_hull_meV_per_atom": 0, "magnetic_order": "none"}, "notes_on_the_results": {"notes": ["Aligned by the mean electrostatic potential, HSE06's valence-band top lies 0.72 eV below r²SCAN's, and its conduction-band bottom 0.42 eV above r²SCAN's, whose gap is 3.96 eV with the supercell's settings. Unless it is said below, a deep level stays put while those edges move, so its depth changes by that edge's shift.", "At a charge of −3, its 7 nearest O (at first 2.36 to 2.84 Å away) move by 0.1 to 0.3 Å outwards. At a charge of 0, with one unpaired electron and 92% of the atoms' spin on two O, one O atom nearby moves 1.0 Å, and then has 1 O at 1.34 Å, while 2 other O atoms move 0.6 to 0.7 Å. At a charge of +1, one O atom nearby moves 2.7 Å, into the empty site, and then has 2 O at 1.47 Å. At a charge of +2, with one unpaired electron and 87% of the atoms' spin on three O, one O atom nearby moves 2.7 Å, into the empty site, and then has 2 O at 1.36 Å.", "At a charge of +3 it or the atoms near it can rearrange, but the best such structure that was found misses being stable by 0.07 eV where it comes nearest: one O atom nearby moves 2.7 Å, into the empty site, and then has 2 O at 1.47 Å, and 5 atoms have between them formed 3 O–O bonds of 1.46 to 1.50 Å.", "The following capture's numbers are only for information, and aren't settled, since the energy of one of its two charges isn't. At a charge of 0 the defect can capture an electron from the conduction-band bottom, which frees 3.39 eV. The atoms then move, by 3.4 amu^½ Å in mass-weighted distance, and give 1.58 eV to phonons, so the emission peaks at 1.81 eV. Of that relaxation, 0.38 eV is the correction for the cell's size, mostly for the ions' polarisation beyond it. The motion and its forces are only those within the cell. By the forces that set off that motion, the phonons' mean energy is 86 meV, and so the Huang–Rhys factor is 18. That makes the band 0.87 eV wide at half its height in the cold, and 0.90 eV at 300 K. The two states' parabolas cross 0.52 eV up, which is the classical barrier to capture without light. Any error in HSE06's gap passes into these energies. This capture is at the level (0/−1), 1.71 eV above the valence-band top and 3.39 eV below the conduction-band bottom. That isn't among the levels above, since the state at a charge of −1 misses being stable by 0.13 eV where it comes nearest. In that state, its 7 nearest O (at first 2.36 to 2.84 Å away) move by up to 0.5 Å outwards and 0.3 Å inwards, and two O have formed a bond of 1.52 Å.", "At a charge of +2 and 0 at least one starting structure didn't settle, or rearranged the whole cell, and is left out. At a charge of −1 or above, the vacancy's holes can bond the anions around it in many ways. So further starting structures brought those anions together, or moved one towards the empty site. The most promising new structures, if any, were also relaxed in r²SCAN, and count where it finds them clearly lower. A still lower one isn't ruled out.", "Where this defect's charge is +3, +2 or +1, an atom has left its site, or a carrier lies some way off, so the defect has no clear centre. The size correction's point charge is then put at whichever of several places, among the defect's parts, makes the correction largest. One point charge describes so extended a defect only roughly, so those energies and their levels are less sure.", "The closed shell at a charge of −1 came out unstable beside a stable open one, from whose structure it wasn't started. So a lower form or spin of it may have been missed, and its energy and levels aren't settled. With the Fermi level at the valence-band top, Ca on La's site and a distant vacancy of Ca together cost 0.9 eV less, so there this vacancy may turn into such a pair.", "These numbers aren't settled, and are only for information. The charges that came out stable are +2, +1, 0 and −3. With the Fermi level at the valence-band top, the formation energy came out at 5.48 eV at a charge of −1. Counted from the valence-band top, the runs put the level (0/−3) at 1.58 eV.", "With the Fermi level at the valence-band top, the formation energy is 6.95 eV at a charge of −2. By these runs that charge is never stable.", "O₂ is taken as no richer than at 1000 K and 1 bar, and all else is at 0 K. With the Fermi level less than 2.26 eV below the conduction-band bottom its energy is below zero, so it would form until it had pushed the Fermi level back.", "The size correction reaches 1.6 eV, so the energy at a charge of −3 is less sure. Only the nearest neighbours are listed, so longer bonds may be left out. In such a compound of Nb, HSE06's gap may be too wide as well as too narrow, and the levels' depths err with it. The edges' error also passes into the formation energies of charged states, and of those with a shallow or localised carrier.", "At one or more charges, the potentials at the distant atoms, on which the correction for the supercell's size is aligned, disagree among themselves. So that correction is unusually uncertain there, and the values that it's likeliest to spoil aren't given."], "on_the_method": {"known_error": "This sort of defect wasn't checked systematically, but donors' levels deeper than 0.1 eV were 0.4 eV from measured ones on average, and anion vacancies' 0.6 eV; formation energies were 0.5 eV off for Schottky and Frenkel pairs, nearly all in halides, and a like calculation of neutral oxygen vacancies was 0.8 eV off."}}, "run_times": {"this_property": ["Our DFT code, r²SCAN single point (20 atoms, 36 k-points): 14 s on 4 vCPUs (AMD EPYC).", "Our DFT code, HSE06 single point with band energies (20 atoms, 24 k-points, bands at 3 k-points): 99 s on 16 vCPUs (AMD EPYC).", "Our DFT code, r²SCAN single point with band energies (20 atoms, 80 k-points, bands at 4 k-points): 27 s on 4 vCPUs (AMD EPYC).", "Our DFT code, r²SCAN DFPT Γ-point phonons, permittivity and Born charges with their ground state (20 atoms, 36 k-points, further k-points of its own for the field's response): 48 s on 16 vCPUs (AMD EPYC).", "pydefect, finite-size charge corrections, 73 runs: 2 to 5 s each on 4 vCPUs, summing to 3.3 min.", "Its runs, timed or not, include those on the perfect crystal, and any on an element, but not those behind its hull of competing phases."]}}